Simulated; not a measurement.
{"formula": "Cm2Sn2O7", "space_group": "Fd-3m", "property": "altermagnetism and spin splitting", "method": {"name": "r²SCAN", "program": "dft", "known_error": "Its classing of a given order agreed with a second analysis for all 137 antiferromagnets in our tests, and r²SCAN overstated the largest splitting by 40% in the one metal that we set against photoemission (Yang et al., arXiv:2405.12575)."}, "notes": ["These values belong to the calculated collinear order, which may well not be the real one, and another order would have others.", "The remaining notes are on the crystal's structure and ground state.", "Nearly all the compounds of Cm from which the hull is built are copies of like elements' compounds, so a missing competing phase is likelier than usual.", "The gap in r²SCAN is typically 20 to 30% too narrow, by our tests.", "With spin–orbit coupling a gap in r²SCAN is usually too narrow, so it needn't be nearer the real one than the gap without.", "r²SCAN can choose the wrong magnetic order, or give one to a crystal that really has none."], "values": {"is_altermagnet": true, "largest_spin_moment_within_a_sphere_μB": 6.35, "wave_type": "d", "mean_splitting_in_the_top_1_eV_of_filled_states_eV": 0.087, "mean_splitting_in_the_bottom_1_eV_of_empty_states_eV": 0.011, "largest_splitting_in_those_filled_states_eV": 0.385, "is_clearly_below_other_sorts_of_order": false, "best_other_order_less_best_altermagnet_meV_per_magnetic_atom": -0.1}, "structure": {"origin_choice": 2, "cell": {"a": 10.583}, "sites": [["Cm", "16c", 0, 0, 0], ["Sn", "16d", 0.5, 0.5, 0.5], ["O", "8a", 0.125, 0.125, 0.125], ["O", "48f", 0.4169, 0.125, 0.125]], "relaxed_in": "r²SCAN", "starting_structure": "a guess, made by putting other elements into another crystal's structure, with its cell estimated from like compounds, by learned potentials and a fit to DFT's volumes"}, "ground_state": {"method": "r²SCAN", "program": "dft", "energy_above_hull_meV_per_atom": 0, "magnetic_order": "antiferromagnetic"}, "notes_on_the_results": {"notes": ["In the calculated order, spins are opposed in 2/3 of the Cm–Cm pairs at 3.74 Å. The real crystal's pattern can be another.", "It is an altermagnet, of d-wave type. No translation or inversion takes one spin's atoms to the other's, but a fourfold screw rotation does. So the two spins' bands are split, with a sign that changes across two surfaces through Γ. Of the orders that were searched, the best that isn't an altermagnet lies within 0.5 meV per Cm of it, which is too close to rank. That compares the best order of each sort on the structure and k-points of the search's rougher runs, and so leaves out what each gains by relaxing. The two oppose about the same shares of the near pairs of spins, so a list of orders by those shares may show them as one. An order that alternates from cell to cell is no altermagnet. For each of the 3 distinct ways to double the cell, the one that is most like this order was also run, with no atom moved from this order's own relaxed structure. The lowest of those, which alternates across the (100) planes, lies within 0.5 meV per Cm of it, which is too close to rank. The energy that is given for the best other order counts the lowest of the doubled cells too.", "The splittings leave out spin–orbit coupling, and are between each band and the same band of the other spin at its k-point. A mean splitting is over a mesh of 251 k-points that is skewed to keep off the planes where symmetry allows no splitting. The largest splitting found in the top 1 eV of the filled states is 0.38 eV, between −0.75 and −0.37 eV from the valence top, at a point near k = (0.53, 0.53, 0.06). Bands are paired in order of energy, which understates a splitting where they cross. Here k is in the reciprocal axes of the conventional cell."]}, "run_times": {"this_property": ["r²SCAN single point with band energies (22 atoms, 5×5×5 k-mesh, bands at 125 k-points, spin-polarised): 2.3 min on 16 vCPUs (Intel Xeon).", "r²SCAN single point (22 atoms, 4×4×4 k-mesh, spin-polarised): 1.7 min on 4 vCPUs (Intel Xeon).", "r²SCAN single point, 3 runs (44 atoms, 32 k-points, spin-polarised): 62 s to 1.7 min each on 16 vCPUs (Intel Xeon), summing to 4.0 min.", "Together these used 1.8 vCPU-hours."]}}